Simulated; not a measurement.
{"formula": "MgCl2", "space_group": "P-3m1", "property": "band gap", "method": {"name": "HSE06, without phonons or spin–orbit coupling, but for the values that name the coupling", "program": "dft"}, "values": {"band_gap_eV": 6.95, "gap_type": "direct", "valence_top_at": "Γ", "conduction_bottom_at": "Γ", "least_direct_gap_eV": 6.95, "band_gap_with_spin_orbit_eV": 6.94}, "measured": ["Measured on MgCl2 (R-3m): band gap 9.2 eV."], "structure": {"cell": {"a": 3.622, "c": 5.83}, "sites": [["Mg", "1a", 0, 0, 0], ["Cl", "2d", "1/3", "2/3", 0.2347]], "relaxed_in": "r²SCAN+rVV10", "starting_structure": "a measured one from the Crystallography Open Database"}, "ground_state": {"method": "r²SCAN+rVV10", "program": "dft", "energy_above_hull_meV_per_atom": 0, "band_gap_eV": 6.33, "magnetic_order": "none"}, "notes_on_the_results": {"notes": ["The gap with spin–orbit coupling is HSE06's, less the 0.01 eV that the coupling takes from the gap in r²SCAN on this structure."], "on_the_method": {"known_error": "In our tests on 19 halides to which it gave over 6 eV, HSE06 was 2 eV narrower than the measured gap on average."}}, "run_times": {"this_property": ["HSE06 single point (3 atoms, 100 k-points): 6 s on 16 vCPUs (AMD EPYC).", "r²SCAN single point, 2 runs (3 atoms): 4 s (196 k-points) and 6 s (700 k-points) on 4 vCPUs.", "r²SCAN single point with band energies, 2 runs (3 atoms, 196 k-points): 5 s (bands at 3 k-points) and 7 s (bands at 117 k-points) on 4 vCPUs (AMD EPYC).", "r²SCAN+SOC single point with band energies (3 atoms, 196 k-points, with a search for the band edges over many further k-points): 7 s on 4 vCPUs (AMD EPYC).", "Together these used 3.5 vCPU-minutes.", "Of these, the runs added for a study of the band edges with spin–orbit coupling (methods run: r²SCAN, r²SCAN+SOC) used 1.9 vCPU-minutes.", "A calculation may also rest on runs that weren't added for it."]}}